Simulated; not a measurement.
{"formula": "Ba4Cu3Ge20", "space_group": "Pm-3n", "property": "surface energy and work function", "of": {"face": "(1 0 0)", "terminations": ["half a plane of Ge, with 6 Ge at 0.68 Å beneath it as cut", "half a plane of Ge, with Ba3Cu2Ge4 at 1.28 Å beneath it as cut"]}, "method": {"name": "r²SCAN on a slab", "program": "dft", "known_error": "In our r²SCAN tests, work functions were 0.2 eV too low on average and up to 0.7 (37 faces of 16 crystals), and five elements' mean surface energies within 21% of measurement; compounds' are untested."}, "notes": ["The surface stress is rough: in our test on one face of a metal, it went from 0.8 to 1.9 N/m with the mesh and the thickness.", "The cut leaves half of one plane on each side, and a face that ends in a whole plane can have very different values.", "The cut breaks 21.9 Ba–Ge (3.39 to 3.98 Å), 6.1 Ge–Ge (2.51 to 2.56 Å), 3.5 Ba–Cu (3.78 Å) and 2.6 Cu–Ge (2.41 Å) bonds per nm², besides 2.6 Ba–Ge (4.13 Å) contacts, for the two new faces together.", "The slab's two sides differ, so its energy and stress are their means, and any pair of numbers is in the order of the terminations.", "The slab is bare and stoichiometric. A learned potential (PET-OMat) chose its cut and starting positions, from which r²SCAN relaxed it, with its middle held. A reconstruction may have been missed, and no other thickness was tried."], "structure": {"cell": {"a": 10.687}, "sites": [["Ba", "2a", 0, 0, 0], ["Ba", "6c", 0.25, 0, 0.5], ["Cu", "6d", 0.25, 0.5, 0], ["Ge", "16i", 0.1832, 0.1832, 0.1832], ["Ge", "24k", 0, 0.1197, 0.3163]], "relaxed_in": "r²SCAN", "starting_structure": "a measured one from the Crystallography Open Database", "slab": {"atoms": 108, "thickness_A": 10.7, "surface_cell": {"a": 10.69, "b": 21.37, "gamma": 90.0}}}, "values": {"mean_surface_energy_J_per_m2": 0.94, "work_function_eV": [4.71, 3.84], "mean_tensile_surface_stress_averaged_over_directions_N_per_m": 0.2, "outer_atoms_move_out_from_slab_middle_A": [{"Ge": -0.56}, {"Ge": -0.04}]}, "ground_state": {"method": "r²SCAN", "program": "dft", "energy_above_hull_meV_per_atom": 0, "magnetic_order": "none"}, "notes_on_the_results": {"notes": ["Relaxing forms new Ge–Ge bonds of 2.41 Å in place of severed ones.", "Another cut of this face gives 0.88 J/m², as the mean of its two sides.", "The remaining notes are on the crystal's structure and ground state.", "The ground state's Fermi level lies about 0.1 eV below a gap of about 0.4 eV, with 2 holes between them for every 54 atoms."]}, "run_times": {"this_property": ["The learned potential PET-OMat, first guess at the structure, which DFT may not use (54 atoms): 12 s on 4 vCPUs (AMD EPYC).", "The learned potential PET-OMat, screening and relaxations of candidate slabs, 3 runs (at most 112 atoms): from 4.7 min (1 face) to 7.0 min (3 faces) on 16 vCPUs (AMD EPYC), summing to 17 min.", "r²SCAN relaxation in a fixed cell, 5 runs (cell with vacuum): from 2.1 min (54 atoms, 16 k-points, 7 steps) to 16 min (108 atoms, 12 k-points, 10 steps) on 16 vCPUs (Intel Xeon), summing to 40 min.", "r²SCAN single point, 9 runs: from 1.8 min (54 atoms, 252 k-points) to 8.6 min (108 atoms, 24 k-points, cell with vacuum) on 16 vCPUs (Intel Xeon), summing to 46 min.", "Together these used 27 vCPU-hours.", "These runs were for 5 cuts of its faces together."]}}